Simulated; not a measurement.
{"title": "A matched pair for the selective deposition of Mo: MoCl₅, with OctSH as the inhibitor, on Mo(110) and on SiO₂", "precursor": "MoCl₅ [molybdenum pentachloride]", "inhibitor": "OctSH [1-octanethiol]", "co-reactant": "H₂ [hydrogen]", "series": ["Selective deposition: MoCl₅ [molybdenum pentachloride], after each inhibitor, on two surfaces. The first is bare Mo(110), and the second is amorphous SiO₂ with 4.1 OH per nm²"], "method": "Plane-wave PAW DFT, on periodic slabs. Learned potentials quenched any glass and proposed the poses and paths, and r²SCAN+rVV10 refined the lowest, so it gives the structures, bond lengths and charges. The other functionals' energies are single points on those structures, with hybrids only where the slab has a gap. A lower pose or path may exist, and only a few sorts of first reaction were searched. On a layer those were up to three sorts at what is left of the surface, and one attack on the inhibitor.", "known_errors": "Such calculations failed our test of whether they predict a measured selectivity. A kinetic rule, which we fixed beforehand, turned their energies into a call of growth on one surface, on the other, or with no selectivity. It was right for 22 of 50 published cases (44%), where always saying “no selectivity” is right for 25. Of the 25 selective cases it got 6 and had 3 backwards, and it called 9 of the other 25 selective. Where all the functionals agreed it was right for 19 of 38. On 24 further cases it got 11, as does that same guess. This tests the slabs, the energies and that rule together, and says nothing of any one energy's accuracy. The simpler comparisons of rates that are given here weren't tested themselves, and neither they nor the methods' agreement should be read as a forecast of whether or where a film grows. Each surface is one small, ideal patch, which is taken to stay as it is. A rate is that of the most reactive site that was found, however scarce, so a face with few such sites can seem as reactive as one with many. Steps, grain boundaries, dirt, later reactions, the precursor's decomposition in the gas and the growth of nuclei are left out, so a ratio of first steps' rates isn't a film's selectivity. This method's transition states missed our check against measurements: r²SCAN+rVV10 put 18 of 19, mostly of small molecules on silicon and metals, lower against the gas than experiments do, and was off by 0.38 eV on average (76% of their mean size, or 3.7 decades in a rate at 250 °C), and rev-vdW-DF2 by 0.30 eV (59%). A second check judged r²SCAN+rVV10's mean errors by pass marks that we fixed beforehand. Its measurements are mostly of small molecules, and its desorptions mostly of weakly bound ones, near 200 K. The 55 free-energy barriers to desorption from metals were 22% off, mostly too high, which passes, but is no better than guessing one value for all (rev-vdW-DF2 was 30% off, mostly too low, and misses). Without Au and Ag r²SCAN+rVV10's error is 32%, which would miss. The 31 on bare oxides and graphite were 18% off, which passes (rev-vdW-DF2 was 29% off, and misses). The 20 prefactors of desorption were 1.5 decades off, mostly too high, which only just passes, but is no better than guessing one value for all. The 16 free-energy barriers to a first reaction on metals were 26% off, mostly too low, which misses (rev-vdW-DF2 was 26% off, mostly too low, and misses). The 14 free-energy barriers to a layer's decomposition on metals were 51% off, mostly too high, which misses, and is no better than guessing one value for all (rev-vdW-DF2 was 50% off, and misses). The worst was four times too high, in a perfect layer that left its fragments no free site, and 3 more layers gave no value. The 10 chances that a precursor reacts at a collision were 4.2 decades off, too high in 8, which misses, and is no better than guessing one value for all (rev-vdW-DF2 was 4.0 decades off, too high in 8, and misses). About half of those references are our estimates from the dose that saturates a face, whereas the calculation is for its best site. The 12 chances that H₂ or CH₄ reacts at a collision with a metal were 1.6 decades off, too high in 12, which passes (rev-vdW-DF2 was 1.0 decades off, too high in 10, and passes). The 43 full layers' densities were 27% off, which misses. On metals the outcome was right for 42 of 43 molecules that react on heating, and 18 of 27 that leave whole, which misses. Another 5 of its slowest cases hadn't ended. No rate was checked for a precursor of Mo, Ru or Hf, on a native oxide, or for any precursor on a layer. The SiO₂ slab isn't in its lowest form. The values here count from the slab as it was prepared, unless they say otherwise.", "definitions": "Energies are electronic ones, in eV, with no zero-point term. A binding energy, a top and a reaction energy count from the surface and the molecule apart, and are negative where they lie lower. A reaction's top is its highest saddle, or what stands in for one, and its products may lie higher still. Its barrier is that top above the whole molecule's bound state, as it's given. No barrier was searched between that state and the gas or a path's start, so the desorption barrier is taken as the binding's size. A reaction's values are those of the site where its path was followed, and its product may lie lower at another. A table of the fastest reaction's rates takes each method's own fastest at each temperature. But on a layer each reaction's way in from the gas was followed too, and gives the top where it's the harder step. A layer's loss counts from the intact layer, with any co-reactant apart. It's that of one of the better-held molecules, so a weaker one may go sooner, and the last ones later. A method that has no value for it is given r²SCAN+rVV10's in the fates. Those and the uptakes are a freshly dosed layer's, before any co-reactant. A star marks what is bound to the surface, and ·H a molecule or ligand that has taken up a hydrogen.", "rates": {"about": "Rates are by transition-state theory, from each named method's energies on r²SCAN+rVV10's structures, with a value for each temperature. The spread is the range of the methods' logarithms. rev-vdW-DF2 and optB88-vdW are close kin, so their agreement shows little. Gases are ideal, with their translation, rigid rotation, symmetry number and spin. Calculated vibrations are r²SCAN+rVV10's harmonic ones, of the whole molecule and of the surface's light atoms that it engages. A small imaginary one counts as real, and any under 50 cm⁻¹ is raised to that. Vibrations from the clean face are r²SCAN+rVV10's harmonic ones for the same sort of state without the inhibitor, so they leave out any entropy that crowding takes. Estimated vibrations come from a rule of ours, which turns a gas's rigid motions into soft vibrations and is fitted to calculated ones, so their prefactors are only typical ones. On 919 calculated states, most of them outside that fit, it misses the free energy's thermal part by 12% on average (about 13-fold in a rate at 280 °C), and by far more with bulky ligands, so it's shifted to match a like calculated state where there is one. Every site is taken to cover 0.2 nm², to match the calculated one, to ignore its neighbours and to trap each molecule that strikes it while it's empty. Desorption follows from that by detailed balance. “At once” marks a constant over kT/h, about 10¹³ s⁻¹, where this theory fails and no spread is given. A reaction's rate is how fast an unreacted site is converted for good, if that were its only reaction. A product can fall back until its by-product leaves, or until a further step uses it up, which is assumed to take a second. Only the time that a site spends unreacted is counted, unless a reaction's note says otherwise, so a rate can exceed that step's. A reaction with no barrier, whose product lies below the bound molecule, is taken straight from the gas, with no wait as that molecule, so its rate is an upper limit. A layer's group that leaves as a molecule counts as lost only once it's in the gas. An H atom that splits off an arriving molecule on a metal is assumed not to return. The rate includes the wait for a molecule, so it can't exceed the collisions, and methods that all reach that limit may still differ on the barrier. Tunnelling, other conformers and a weakly bound molecule's free gliding are left out, so the spread isn't the whole error. These are single steps on an ideal face, and not rates of growth.", "celsius": [250, 400, 550], "pressures_Pa": {"precursor": 10, "inhibitor": 100, "co-reactant": 100}}, "surfaces": {"Mo(110)": {"is": "bare Mo(110)", "work_function_eV": {"r²SCAN+rVV10": 4.74}}, "SiO₂": {"is": "amorphous SiO₂ with 4.1 OH per nm²", "note": "This is one patch of 1.5 nm² of one glass, whose sites differ from each other and from other patches'. It has strained small rings, and hollows about 5 Å deep.", "slab's_band_edges_from_the_vacuum_eV": {"r²SCAN+rVV10": {"highest_filled": -8.15, "lowest_empty": -1.93}, "HSE06-D3(BJ)": {"highest_filled": -9.09, "lowest_empty": -1.75}}}}, "precursor_on_the_clean_surfaces": {"Mo(110)": {"doubts": ["Some of these results are doubtful; see the notes after them."], "whole_molecule": {"held_by": "4 bonds between its Mo and the face's Mo and 8 bonds between its Cl and the face's Mo", "shortest_distances_Å": {"its Mo to the face's Mo": 2.58, "its Cl to the face's Mo": 2.41}, "its_most_stretched_bond": "Mo–Cl, by 16%", "bader_charge_of_the_bound_molecule_e": -1.8, "binding_energy_eV": {"r²SCAN+rVV10": -6.78, "rev-vdW-DF2": -6.31, "optB88-vdW": -6.23, "spread": "0.55 eV (8%)"}, "vibrations": "calculated", "desorption": {"log10_prefactor_per_second_at_400_C": 17.4, "log10_rate_constant_per_second": {"r²SCAN+rVV10": [-46.6, -32.3, -23.3], "rev-vdW-DF2": [-42.0, -28.8, -20.4], "optB88-vdW": [-41.3, -28.2, -19.9], "spread": [5.3, 4.1, 3.4]}}}, "fastest_reaction_by_r²SCAN+rVV10_at_400_C": {"equation": "MoCl₅ → MoCl₄* + Cl*", "doubts": ["Some of these results are doubtful; see the notes after them."], "sort": "scission of its Mo–Cl bond", "bader_charge_of_the_gas's_atoms_at_its_end_e": -2.19, "reaction_energy_eV": {"r²SCAN+rVV10": -7.56, "rev-vdW-DF2": -6.98, "optB88-vdW": -6.85, "spread": "0.71 eV (9%)"}, "vibrations": "calculated", "notes_on_the_results": {"doubts": ["No barrier was found on the path to its product, so its rate is an upper limit."]}}, "notes_on_the_results": {"doubts": ["The search for poses also met a reacted state (MoCl₅ → MoCl₃* + Cl* + Cl*) at about -7.7 eV in r²SCAN+rVV10, below the bound molecule and every product on the surface that is given. No path to it is given, so the molecule may be held more firmly than these values and rates suggest."]}}, "SiO₂": {"cell": "1.45 nm², 101 atoms before the gas, 1×1 k-points and 540 eV", "whole_molecule": {"held_by": "1 bond between its Mo and the face's O and 1 hydrogen bond between its Cl and the face's H", "shortest_distances_Å": {"its Mo to the face's O": 2.28, "its Cl to the face's H": 2.11}, "bader_charge_of_the_bound_molecule_e": -0.04, "binding_energy_eV": {"r²SCAN+rVV10": -1.08, "rev-vdW-DF2": -0.9, "optB88-vdW": -1.18, "HSE06-D3(BJ)": -1.15, "spread": "0.28 eV (26%)"}, "vibrations": "calculated", "desorption": {"log10_prefactor_per_second_at_400_C": 17.6, "log10_rate_constant_per_second": {"r²SCAN+rVV10": [8.3, 10.4, 11.7], "rev-vdW-DF2": [10.0, 11.7, 12.8], "optB88-vdW": [7.4, 9.7, 11.1], "HSE06-D3(BJ)": [7.6, 9.9, 11.3], "spread": [2.6, 2.0, 1.7]}}}, "fastest_reaction_by_r²SCAN+rVV10_at_400_C": {"equation": "O–H* + MoCl₅ → O–MoCl₄* + HCl", "doubts": ["Some of these results are doubtful; see the notes after them."], "sort": "exchange of its Cl with the face's O–H", "lengths_at_its_top_Å": {"O–H, parting": 1.83, "H–Cl, forming": 1.31, "Mo–O, forming": 1.96}, "reaction_energy_with_the_by_product_in_the_gas_eV": {"r²SCAN+rVV10": -0.2, "rev-vdW-DF2": -0.15, "optB88-vdW": -0.4, "HSE06-D3(BJ)": -0.35, "spread": "0.25 eV (125%)"}, "the_same_with_the_product_settled_to_a_lower_form_which_the_rates_do_not_use_eV": {"r²SCAN+rVV10": -0.67, "rev-vdW-DF2": -0.5, "optB88-vdW": -0.65, "HSE06-D3(BJ)": -0.72, "spread": "0.22 eV (33%)"}, "desorption_barrier_of_the_by_product_eV": {"r²SCAN+rVV10": 0.34, "rev-vdW-DF2": 0.31, "optB88-vdW": 0.4, "HSE06-D3(BJ)": 0.37, "spread": "0.09 eV (26%)"}, "vibrations": "calculated", "log10_prefactor_per_second_at_400_C": 13.3, "notes_on_the_results": {"doubts": ["Another proposed path, which might be lower, came to nothing in DFT."]}}, "other_reactions": [{"equation": "MoCl₅ → MoCl₄* + Cl*", "no_result": "DFT followed it, but its top, its product or its rate was unsound, so its values are left out. As calculated it wasn't clearly faster than those that are given, though it might be."}]}}, "inhibitor_on_the_clean_surfaces": {"Mo(110)": {"cell": "1.54 nm², 88 atoms before the gas, 3×3 k-points and 510 eV", "whole_molecule": {"held_by": "2 bonds between its S and the face's Mo", "shortest_distances_Å": {"its S to the face's Mo": 2.42}, "bader_charge_of_the_bound_molecule_e": -0.33, "binding_energy_eV": {"r²SCAN+rVV10": -2.55, "rev-vdW-DF2": -2.26, "optB88-vdW": -2.32, "spread": "0.29 eV (11%)"}, "vibrations": "calculated", "desorption": {"log10_prefactor_per_second_at_400_C": 19.5, "log10_rate_constant_per_second": {"r²SCAN+rVV10": [-4.6, 0.8, 4.1], "rev-vdW-DF2": [-1.8, 2.9, 5.9], "optB88-vdW": [-2.4, 2.5, 5.6], "spread": [2.8, 2.1, 1.8]}}}, "fastest_reaction_by_r²SCAN+rVV10_at_400_C": {"equation": "OctSH → C₈H₁₇S* + H*, by S–H scission", "doubts": ["Some of these results are doubtful; see the notes after them."], "sort": "scission of its S–H bond", "bader_charge_of_the_gas's_atoms_at_its_end_e": -1.21, "vibrations": "calculated", "notes_on_the_results": {"doubts": ["No barrier was found on the path to its product, so its rate is an upper limit.", "On its path the molecule comes near its periodic image, so the values include that contact."]}}, "other_reactions": [{"equation": "OctSH → C₈H₁₇S* + H*, by C–H scission"}]}, "SiO₂": {"cell": "2.90 nm², 202 atoms before the gas, 1×1 k-points and 540 eV", "whole_molecule": {"held_by": "2 hydrogen bonds between its S and the face's H", "shortest_distances_Å": {"its S to the face's H": 2.22}, "bader_charge_of_the_bound_molecule_e": 0.09, "binding_energy_eV": {"r²SCAN+rVV10": -1.04, "rev-vdW-DF2": -1.0, "optB88-vdW": -1.32, "HSE06-D3(BJ)": -1.18, "ωB97M-V": -1.04, "spread": "0.32 eV (31%)"}, "vibrations": "calculated", "desorption": {"log10_prefactor_per_second_at_400_C": 18.1, "log10_rate_constant_per_second": {"r²SCAN+rVV10": [9.5, 11.5, 12.7], "rev-vdW-DF2": [9.9, 11.8, 12.9], "optB88-vdW": [6.8, 9.4, 10.9], "HSE06-D3(BJ)": [8.1, 10.3, 11.7], "ωB97M-V": [9.4, 11.4, 12.6], "spread": [3.1, 2.4, 2.0]}}}, "fastest_reaction_by_r²SCAN+rVV10_at_400_C": {"equation": "OH* + OctSH → C₈H₁₇S* + H₂O", "sort": "condensation of its S–H with the face's O–H group", "lengths_at_its_top_Å": {"S–H, parting": 1.53, "Si–O, parting": 1.91, "H–O, forming": 1.39, "Si–S, forming": 2.27}, "reaction_energy_with_the_by_product_in_the_gas_eV": {"r²SCAN+rVV10": -0.05, "rev-vdW-DF2": -0.09, "optB88-vdW": -0.36, "HSE06-D3(BJ)": -0.28, "ωB97M-V": -0.13, "spread": "0.31 eV"}, "desorption_barrier_of_the_by_product_eV": {"r²SCAN+rVV10": 0.56, "rev-vdW-DF2": 0.54, "optB88-vdW": 0.57, "HSE06-D3(BJ)": 0.55, "ωB97M-V": 0.5, "spread": "0.07 eV (12%)"}, "vibrations": "calculated", "log10_prefactor_per_second_at_400_C": 11.1}, "other_reactions": [{"equation": "OctSH → C₈H₁₇S* + H*, by S–H scission, opening one of the face's Si–O bonds", "doubts": ["Some of these results are doubtful; see the notes after them."], "notes_on_the_results": {"doubts": ["At 400 °C its product mostly falls back.", "A path with a saddle 0.32 eV lower was passed over, for its poorer product or its other stages.", "Its reaction energy is that of a lower form of the product, to which no way was calculated."]}}]}}, "inhibitor_layers": {"Mo(110)": {"form": "a layer of C₈H₁₇S from OctSH, held by S–Mo bonds (OctSH → C₈H₁₇S* + ½ H₂)", "molecules_in_the_cell": 9, "molecules_per_nm2": 5.9, "height_Å": 12.6, "bonds_to_the_face": {"S–Mo": {"for_each_molecule": 3.0, "mean_Å": 2.52}}, "share_of_the_face_hidden_from_above": 1.0, "widest_opening_from_above_Å": 0.0, "widest_opening_with_one_missing_Å": 0.4, "energy_of_adding_the_first_eV": {"r²SCAN+rVV10": -3.51, "rev-vdW-DF2": -3.21, "optB88-vdW": -3.26, "spread": "0.30 eV (9%)"}, "loss_by_heat": {"equation": "C₈H₁₇S* → C₈H₁₇* + S*", "doubts": ["Some of these results are doubtful; see the notes after them."], "reaction_energy_eV": {"r²SCAN+rVV10": 0.24, "rev-vdW-DF2": 0.18, "optB88-vdW": 0.21, "spread": "0.06 eV (25%)"}, "vibrations": "calculated and estimated", "log10_rate_of_crossing_its_top_per_molecule_per_second": {"r²SCAN+rVV10": [6.7, 8.2, 9.1], "rev-vdW-DF2": [7.1, 8.5, 9.4], "optB88-vdW": [7.2, 8.6, 9.5], "spread": [0.5, 0.4, 0.4]}, "notes_on_the_results": {"doubts": ["By r²SCAN+rVV10 at 400 °C its product mostly falls back, so its rate of crossing is an upper limit on its decomposing by this path.", "In C₈H₁₇S* → C₈H₁₇* + S* nothing was followed to the gas. Its products lie where the path ended, which may be far above their lowest places. So the molecule may decompose nearly as fast as it crosses that top.", "The layer is crowded, in that its weakest molecule gains 0.5 eV less than a lone one in r²SCAN+rVV10. Any one molecule's loss can relieve that, so a fast loss may only thin the layer."]}}, "loss_by_H₂": {"equation": "C₈H₁₇S* + H₂ → OctSH + H*", "doubts": ["Some of these results are doubtful; see the notes after them."], "note": "Its top isn't given, as no sound one was located.", "reaction_energy_with_the_by_product_in_the_gas_eV": {"r²SCAN+rVV10": 2.83, "rev-vdW-DF2": 2.64, "optB88-vdW": 3.13, "spread": "0.49 eV (17%)"}, "vibrations": "calculated", "log10_rate_per_molecule_per_second": {"r²SCAN+rVV10": [-17.5, -9.8, -6.0], "rev-vdW-DF2": [-14.2, -8.3, -4.8], "optB88-vdW": [-18.7, -12.0, -7.8], "spread": [4.5, 3.7, 3.0]}, "notes_on_the_results": {"doubts": ["One of its bonds parts where no saddle was located, so its saddle is that of another stage.", "This is of H₂'s binding. No bound state of the whole molecule was found.", "The layer is crowded, in that its weakest molecule gains 0.5 eV less than a lone one in r²SCAN+rVV10. Any one molecule's loss can relieve that, so a fast loss may only thin the layer."]}}}, "SiO₂": {"no_layer": "No layer was built, since by r²SCAN+rVV10 the whole molecule leaves within a second even at 100 °C, and no reaction that was found would leave a lasting product within an hour at 1 kPa and up to 400 °C."}}, "precursor_on_a_full_layer": {"Mo(110)": {"note": "These take the layer as given, though r²SCAN+rVV10 doesn't show it to stay at 250 or 400 or 550 °C.", "cell": "1.54 nm², with 322 atoms in the slab and its layer, 2×2 k-points and a cutoff of 510 eV", "doubts": ["Some of these results are doubtful; see the notes after them."], "whole_molecule": {"held_by": "the charge that it has traded with the surface, with no bond or hydrogen bond, going by distances", "shortest_distances_Å": {"its Mo to an inhibitor's H": 2.84}, "height_of_its_Mo_above_the_undisturbed_layer's_highest_heavy_atom_Å": 3.1, "bader_charge_of_the_bound_molecule_e": -0.5, "binding_energy_eV": {"r²SCAN+rVV10": -1.28, "rev-vdW-DF2": -1.01, "optB88-vdW": -1.2, "spread": "0.27 eV (21%)"}, "vibrations": "estimated", "desorption": {"log10_prefactor_per_second_at_400_C": 16.8, "log10_rate_constant_per_second": {"r²SCAN+rVV10": [5.9, 8.4, 9.9], "rev-vdW-DF2": [8.5, 10.4, 11.5], "optB88-vdW": [6.6, 8.9, 10.4], "spread": [2.6, 2.0, 1.6]}}}, "notes_on_the_results": {"doubts": ["The bound precursor is partly or wholly an ion, with no bond to the face or the layer. Such ions repel, so this binding holds only for about one to a cell, and doesn't show that they would fill the sites. No hybrid checked that transfer of charge, which semilocal functionals tend to overstate."]}}}, "precursor_on_a_layer_with_one_molecule_missing": {"Mo(110)": {"note": "These take the layer as given, though r²SCAN+rVV10 doesn't show it to stay at 250 or 400 or 550 °C.", "cell": "1.54 nm², with 296 atoms in the slab and its layer, 2×2 k-points and a cutoff of 510 eV", "doubts": ["Some of these results are doubtful; see the notes after them."], "whole_molecule": {"held_by": "the charge that it has traded with the surface, with no bond or hydrogen bond, going by distances", "shortest_distances_Å": {"its Cl to an inhibitor's H": 2.83}, "height_of_its_Mo_above_the_undisturbed_layer's_highest_heavy_atom_Å": 2.3, "bader_charge_of_the_bound_molecule_e": -0.55, "binding_energy_eV": {"r²SCAN+rVV10": -1.57, "rev-vdW-DF2": -1.22, "optB88-vdW": -1.44, "spread": "0.35 eV (22%)"}, "vibrations": "estimated", "desorption": {"log10_prefactor_per_second_at_400_C": 16.8, "log10_rate_constant_per_second": {"r²SCAN+rVV10": [3.1, 6.2, 8.1], "rev-vdW-DF2": [6.4, 8.8, 10.2], "optB88-vdW": [4.4, 7.2, 8.9], "spread": [3.3, 2.6, 2.1]}}}, "notes_on_the_results": {"doubts": ["The whole precursor binds more strongly once it has entered between the inhibitors, which is listed as a reaction.", "The bound precursor is partly or wholly an ion, with no bond to the face or the layer. Such ions repel, so this binding holds only for about one to a cell, and doesn't show that they would fill the sites. No hybrid checked that transfer of charge, which semilocal functionals tend to overstate.", "The search met a form of the layer that lies 0.36 eV below the one that it was given, and its energies count from that."]}}}, "comparison": {"about": "These are calculated steps on ideal slabs, and no forecast of whether or where a film grows, even where the methods agree. A rule that we built on such steps called 22 of 50 published cases of selective deposition rightly (44%), where always saying “no selectivity” gets 25. What follows comes from the same states as the rates above. The precursor's uptake is how often an empty site gains it for at least a second. Where the bound molecule stays that long, every collision is assumed to count, less any that a calculated saddle before that state turns back. Otherwise it's the collisions times the chance of its likeliest reaction that leaves its central atom there. It has a range where a product can fall back or carry that atom off, or where the whole molecule, if it ignored its neighbours, would fill most sites but leaves within a second, as the further step that uses that state up takes a second or no time. Where r²SCAN+rVV10 has a by-product leave within that second, its calculated exit is the further step, and gives no range. By our own criterion the inhibitor stays where a lone molecule takes the layer's form within 100 s at 100 Pa, and then can't return to the gas within a second. A form that loses an H to a metal, or an acidic one to a bare metallic nitride's N or a metal's adsorbed O (whose hop to the metal is assumed), stays instead unless it's over 0.2 eV uphill in free energy, with that H adsorbed or gone as H₂ at 0.1 Pa, and always where we lack the H's energy. The layer is then taken to be complete, unless heat removes one of its molecules, or takes one over the top of a scission on a metal (other than a β hydrogen's), within a second, which may only thin it, and the precursor then has no rate. Nor has it where a form that wouldn't last crosses such a top, or loses one of two fragments other than H, sooner than it returns to the gas. Otherwise, where no form stays the surface is taken to be clean, though a few molecules may still break there, and where only another form does, whose layer wasn't calculated, the precursor has no rate. A layer is full by our own cut-off on what a further molecule gains, and a missing molecule's site is as it was before the inhibitor came. Further bonds, cross-links and reactions of a molecule's leftover ligands are left out, and only a few sorts of loss were searched. A form that has given off a by-product is assumed not to return, though on a hydroxylated oxide it might, by taking a neighbouring OH's proton.", "the_inhibitor's_fate": {"Mo(110)": {"r²SCAN+rVV10": ["thins or decomposes", "thins or decomposes", "thins or decomposes"], "rev-vdW-DF2": ["thins or decomposes", "thins or decomposes", "thins or decomposes"], "optB88-vdW": ["thins or decomposes", "thins or decomposes", "thins or decomposes"]}, "SiO₂": {"r²SCAN+rVV10": ["reacts too slowly to stay", "reacts too slowly to stay", "reacts too slowly to stay"], "rev-vdW-DF2": ["reacts too slowly to stay", "reacts too slowly to stay", "reacts too slowly to stay"], "optB88-vdW": ["reacts too slowly to stay", "reacts too slowly to stay", "reacts too slowly to stay"], "HSE06-D3(BJ)": ["reacts too slowly to stay", "reacts too slowly to stay", "reacts too slowly to stay"], "ωB97M-V": ["reacts too slowly to stay", "reacts too slowly to stay", "reacts too slowly to stay"]}}, "log10_of_the_precursor's_uptake_on_Mo(110)_over_that_on_SiO₂": {"without the inhibitor": {"r²SCAN+rVV10": [1.0, 1.8, 2.2], "rev-vdW-DF2": [2.0, 2.5, 2.8], "optB88-vdW": [0.0, 0.4, 1.0], "spread": [2.0, 2.1, 1.8]}}, "at_400_C": {"the inhibitor": "By r²SCAN+rVV10, on Mo(110) the inhibitor thins or decomposes, and on SiO₂ it reacts too slowly to stay. On Mo(110) heat breaks up a better-held molecule of the layer in very roughly 10^-8 s (C₈H₁₇S* → C₈H₁₇* + S*, +0.2 eV), though its fragments may rejoin. What that leaves can differ from the calculated gap.", "without the inhibitor": "By r²SCAN+rVV10, on Mo(110) the precursor binds by 6.8 eV and stays, and is assumed to be taken up at every collision, which is an upper limit, as any barrier on its way in is left out. On SiO₂ the precursor is taken up by reacting (O–H* + MoCl₅ → O–MoCl₄* + HCl), at about 10^2 s⁻¹. On SiO₂ that reaction may have an easier way than the one that is given, so the rate may be too low. Its calculated uptake is at least tenfold faster on Mo(110) by r²SCAN+rVV10 and rev-vdW-DF2, but within tenfold on the two by optB88-vdW. It's over 1 s⁻¹ on both by all 3 methods."}}, "run_times": {"about": "Measured hours of all the calculations that this pair draws on, most of which other records share. A card is a GPU.", "programs": ["dft", "dft", "PET-MAD-S 1.6.0", "dft-python", "simple-dftd3 1.7"], "r²SCAN+rVV10": {"core_hours": 3697.35}, "rev-vdW-DF2": {"core_hours": 328.83}, "optB88-vdW": {"core_hours": 329.57}, "HSE06-D3(BJ)": {"core_hours": 1.41, "card_hours": 0.13}, "ωB97M-V": {"core_hours": 0.08, "card_hours": 0.2}, "searches, and other runs": {"core_hours": 1120.85, "card_hours": 0.2}}}